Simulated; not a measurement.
{"formula": "LiPd6Pt", "space_group": "Fm-3m", "property": "electric field gradients and quadrupole couplings", "method": {"name": "r²SCAN", "program": "our DFT code", "known_error": "In our tests on 74 crystals, none a known magnet or with a U, 83 quadrupole couplings lay typically 10% from the measured ones, but small ones can be far off, and in four salts with nearly degenerate d orbitals Fe's Mössbauer splittings were mostly 1.6 to 3 times too large."}, "notes": ["The gradients are for atoms at rest. Vzz is the tensor's principal value of largest size. A coupling is the size of eQVzz/h, for the isotope's tabulated quadrupole moment Q (Stone, IAEA, INDC(NDS)-0833, 2021).", "Spin–orbit coupling is left out, which can move the gradients at and beside Pt. In our tests it moved some heavy elements' by next to nothing, and Bi's in Bi₂Se₃ by over half.", "The gradient at Pd is what is left of large parts that cancel. In our repeats of gradients over 0.3 × 10²¹ V/m² that passed our other checks, our DFT code's and VASP's sizes differed by over a quarter at 3 of 36 sites of Pd and 12 of 55 of Pt.", "The gradients are those of the magnetic state, whose order, uneven filling of the orbitals or slight distortion can give a site a gradient or an asymmetry that the structure's symmetry forbids. Where it makes a site's atoms differ, the largest is given. An NQR line leaves out the hyperfine field of that order, which would split it."], "caution": "Some of these results are doubtful; see the notes after them.", "structure": {"cell": {"a": 7.76}, "sites": [["Li", "4a", 0, 0, 0], ["Pd", "24d", 0, 0.25, 0.25], ["Pt", "4b", 0.5, 0.5, 0.5]], "relaxed_in": "r²SCAN", "starting_structure": "a calculated one from the Open Quantum Materials Database"}, "values": {"sites": {"Li": {"Vzz_1e21_V_per_m2": 0.0}, "Pd": {"Vzz_1e21_V_per_m2": 1.94, "asymmetry": 0.82, "Vzz_axis": "along ⟨110⟩ (towards a neighbouring Li)", "isotope": "105Pd", "quadrupole_coupling_size_MHz": 31.0, "highest_NQR_line_MHz": 8.43}, "Pt": {"Vzz_1e21_V_per_m2": 0.0}}}, "ground_state": {"method": "r²SCAN", "program": "our DFT code", "energy_above_hull_meV_per_atom": 0, "magnetic_order": "ferromagnetic", "kind_of_order_is_decided_in_this_method": false}, "notes_on_the_results": {"notes": ["By Löwdin's projections, Pd's d orbitals hold 9.32 electrons, and dxy + dx²−y² − (dxz + dyz)/2 − dz² is −0.14, with z along the axis of Vzz. These counts move charge from anions to cations, so they compare only between sites with like neighbours, and to about 0.03 electron. A positive imbalance makes Vzz more positive, but uneven p orbitals, which aren't counted, often outweigh it.", "Where the asymmetry is near 1, Vzz's sign and axis say little.", "The remaining notes are on the crystal's structure and ground state.", "The magnetic order is undecided, since the lowest states are too close to rank with confidence. DFT often gives a metal weak moments that the real one lacks, so this one's may not be real.", "Spin–orbit coupling takes the ground state's largest spin moment from 0.24 to 0.16 μB."]}, "run_times": {"this_property": ["Our DFT code, r²SCAN single point with electric field gradients (8 atoms, 15×15×15 k-mesh, spin-polarised): 44 s on 16 vCPUs (Intel Xeon).", "Our DFT code, r²SCAN single point with electric field gradients (8 atoms, 12×12×12 k-mesh, spin-polarised): 50 s on 4 vCPUs (Intel Xeon).", "Our DFT code, r²SCAN single point (8 atoms, 9×9×9 k-mesh, spin-polarised): 68 s on 4 vCPUs (Intel Xeon).", "Together these used 20 vCPU-minutes."]}}